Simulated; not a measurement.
{"formula": "Rb2Hg7", "space_group": "P-3m1", "property": "electric field gradients and quadrupole couplings", "method": {"name": "r²SCAN", "program": "dft", "known_error": "In our tests on 74 crystals, 83 quadrupole couplings of various elements lay typically 10% from the measured ones, and within 25% four times in five, though small ones can be far off."}, "notes": ["Spin–orbit coupling is left out, which can move the gradients at and beside Hg. In our tests it moved some heavy elements' by next to nothing, and Bi's in Bi₂Se₃ by over half."], "caution": "Some of these results are doubtful; see the notes after them.", "values": {"sites": null}, "structure": {"cell": {"a": 7.043, "c": 6.574}, "sites": [["Rb", "2d", "1/3", "2/3", 0.155], ["Hg", "1a", 0, 0, 0], ["Hg", "6i", 0.1801, 0.8199, 0.6643]], "relaxed_in": "r²SCAN", "starting_structure": "a calculated one from the Materials Project"}, "ground_state": {"method": "r²SCAN", "program": "dft", "energy_above_hull_meV_per_atom": 0, "magnetic_order": "none"}, "notes_on_the_results": {"notes": ["The gradients are for atoms at rest. Vzz is the tensor's principal value of largest size, in 10²¹ V/m², and η its asymmetry. C_Q is the size of eQVzz/h, for ²⁰¹Hg, which has spin 3/2 and Q = +387 mb (Stone, IAEA, INDC(NDS)-0833, 2021). A site's number counts its element's sites in the structure's order. None is given as a value, since a gradient at Hg didn't settle.", "The gradient at Hg1 didn't settle, since its Vzz of about +0.03 changes by 0.14 on a coarser mesh of k-points.", "At Hg2, Vzz = −5.13 at 83° to its shortest bond (to Hg) and η = 0.39, so ²⁰¹Hg has C_Q = 48.0 MHz and its NQR line at 24.6 MHz.", "Vzz at other sites: Rb −0.34.", "At another element's site that isn't called unsure, a coarser mesh of k-points may change the gradient by up to a quarter, or by 0.04 × 10²¹ V/m² where it is small."]}, "run_times": {"this_property": ["r²SCAN single point with electric field gradients, 2 runs (9 atoms, 800 eV cutoff): 32 s (810 k-points) and 36 s (1,440 k-points) on 16 vCPUs (AMD EPYC)."]}}